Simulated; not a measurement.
{"formula": "Sn4SbAs5", "space_group": "I4/mmm", "property": "optical response and colour of a metal", "method": {"name": "r²SCAN", "program": "dft", "known_error": "In our tests on 21 metals, its reflectance near 633 nm missed the measured one by 4 percentage points in the median, but by 19 to 28 in copper, TiN and AuAl₂, and in an earlier test by 38 in VN."}, "notes": ["The spectrum is that of independent particles, without local fields or spin–orbit coupling. The free electrons' damping isn't calculated, but taken as 0.1 eV. The transitions between bands are smeared by 0.1 eV, and their lifetimes, which would smooth peaks and dips, are left out.", "A reflectance is a flat surface's at normal incidence, and the colour is that of its mirror reflection in daylight. They and ε are means over polarisations. The film is free-standing and has that mean ε, and the sunlight is AM1.5G. The sphere is far smaller than the wavelength, and a value for a range is a mean over photon energy.", "The lowest plasmon is taken as the first energy at which ε₁ rises through zero with an ε₂ under 2, or under 5 if that zero is sharp. The strongest peak of energy loss can lie far higher. Over 8 eV ε₁ often grazes zero, so the plasmon can be many eV wide, and another zero could have counted. Its energy hasn't been tested against measurement."], "values": {"unscreened_plasma_energy_of_free_electrons_eV": 8.34, "least_unscreened_plasma_energy_over_polarisations_eV": 8.12, "polarisation_of_plasmon_and_onset": "none, as they are those of the mean ε", "lowest_plasmon_eV": 16.2, "interband_onset_eV": null, "reflectance_percent": {"450 nm": 79, "550 nm": 79, "633 nm": 77, "650 nm": 76}, "permittivity_at_633_nm": {"ε1": -29, "ε2": 43}, "interband_ε2": {"0.5 eV": 32, "0.75 eV": 19, "1 eV": 17, "1.25 eV": 26, "1.5 eV": 40, "2 eV": 39, "3 eV": 11, "5 eV": 1.8}, "plasmonic_quality_−ε1/ε2_at_633_nm": 0.67, "colour_CIELAB": {"L*": 91, "a*": 0, "b*": 0, "C*": 0}, "sunlight_absorbed_by_an_opaque_piece_percent": 22, "daylight_through_a_10_nm_film_percent": 10, "width_of_hyperbolic_range_eV": 0.0, "absorption_of_a_small_sphere_in_water_um2_per_um3": {"400 to 700 nm": 6.4, "700 to 1350 nm": 3.1}, "mean_interband_ε2_from_800_to_2500_nm": 24}, "structure": {"cell": {"a": 4.08, "c": 28.746}, "sites": [["Sn", "4e", 0, 0, 0.2003], ["Sn", "4e", 0, 0, 0.3999], ["Sb", "2a", 0, 0, 0], ["As", "2b", 0, 0, 0.5], ["As", "4e", 0, 0, 0.1001], ["As", "4e", 0, 0, 0.2999]], "relaxed_in": "r²SCAN", "starting_structure": "a calculated one from the Alexandria database"}, "ground_state": {"method": "r²SCAN", "program": "dft", "energy_above_hull_meV_per_atom": 43, "magnetic_order": "none"}, "notes_on_the_results": {"notes": ["The free electrons' plasma energy is 8.34 eV (8.4 across c and 8.1 along c). With the transitions between bands, the lowest plasmon lies at 16.20 eV, where the mean ε₁ rises through zero and ε₂, with the free electrons' part, is 0.21.", "Up to 8 eV, the mean ε₂ of the transitions between bands has local peaks of 52 at 1.8 eV and 5.1 at 6.6 eV. It is already over 1 at 0.3 eV, the lowest energy that is looked at, so no onset is given. A clear window, in which it stays under 1 just above the plasmon, is looked for only where the plasmon lies under 5 eV.", "At 633 nm, depending on the polarisation, it reflects 78% across c and 76% along c, a contrast of 2 points.", "Between 0.5 and 5 eV, a small sphere of it in water absorbs with its most prominent peak at 1.37 eV, where its cross-section for each volume is 4.3 μm² per μm³ and ε is −11 + 32i for the polarisation that absorbs most. By 5 eV that cross-section has risen further, to 282. The sphere's plasmon needs ε₁ near −3.5 and a small ε₂."]}, "run_times": {"this_property": ["r²SCAN single point with independent-particle optics (10 atoms, 256 k-points, 128-point k-mesh for the optics, 142 bands, k·p interpolation between the k-points): 2.1 min on 4 vCPUs (AMD EPYC)."]}}